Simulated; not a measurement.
{"formula": "La8Rh5Pd", "space_group": "I-4", "property": "relaxed structure and formation energy", "method": {"name": "r²SCAN", "program": "dft", "known_error": "On alloys and other crystals with few anions or none in our tests, it missed measured formation enthalpies by 0.05 eV per atom and volumes by 1.5% on average. Its competing phases and elements may have used any of our builds. Put on one zero, their energies agreed within 0.13 meV per atom in nine of ten, but about one magnetic run in fifty ended in another state."}, "notes": ["A learned potential took the relaxation's first steps, and DFT finished it. No distortion of lower symmetry was looked for, except any that an order of spins or orbitals brings, so the crystal may be unstable against one.", "The hull is built from a list of measured and predicted phases of these elements, in the same method. Most of those were relaxed by a learned potential and then loosely by DFT, which in a few left the potential's cell as it was.", "In our tests the cohesive energies of 22 transition metals missed by 0.4 eV per atom on average, and a compound carries its elements' errors in proportion.", "The states at the Fermi level are averaged over about 0.1 eV.", "A label such as La1 counts that element's sites, in the structure's order.", "The formation energy is relative to double hcp La, fcc Rh and fcc Pd (ferromagnetic in r²SCAN, unlike the real metal; the moments lower that metal by about 10 meV per Pd atom).", "Our list of phases has no other structure of this formula, so none was compared."], "values": {"formation_energy_eV_per_atom": -0.747, "energy_above_hull_meV_per_atom": 0, "cohesive_energy_eV_per_atom": 5.23, "band_gap_eV": 0.0, "states_at_fermi_level_per_eV_per_atom": 0.62, "unenhanced_sommerfeld_coefficient_mJ_per_K2_per_mol_of_atoms": 1.45, "density_g_per_cm3": 7.82, "volume_Å3_per_atom": 26.26, "magnetic_order": "none", "dimensions_of_bonding": 3, "is_polar": false, "nearest_neighbours_Å": {"La–Rh": 2.8, "La–Pd": 2.93}, "neighbours": {"La1": "5 Rh (3 at 2.84 to 2.88 and 2 at 3.41 to 3.52 Å), 1 Pd at 3.44 Å and 5 La at 3.66 to 3.97 Å", "La2": "5 Rh (2 at 2.80 to 2.85 and 3 at 3.40 to 3.42 Å), 1 Pd at 2.93 Å and 9 La at 3.60 to 4.17 Å", "Rh1": "8 La (4 at 2.85 and 4 at 3.42 Å)", "Rh2": "8 La (4 at 2.80 to 2.88 and 4 at 3.40 to 3.52 Å)", "Pd": "8 La (4 at 2.93 and 4 at 3.44 Å)"}, "lowest_mixture_of_other_formulas": [{"formula": "La5Rh3", "space_group": "P-1", "share_of_atoms": 0.381, "formation_energy_eV_per_atom": -0.67, "structure_is_from": "Alexandria"}, {"formula": "La4Rh3", "space_group": "I-43d", "share_of_atoms": 0.333, "formation_energy_eV_per_atom": -0.736, "structure_is_from": "the Materials Project"}, {"formula": "La2RhPd", "space_group": "C2/m", "share_of_atoms": 0.286, "formation_energy_eV_per_atom": -0.835, "structure_is_by_analogy": true}], "energy_above_that_mixture_meV_per_atom": -8}, "structure": {"cell": {"a": 9.07, "c": 8.939}, "sites": [["La", "8g", 0.0523, 0.3011, 0.9268], ["La", "8g", 0.0571, 0.1903, 0.325], ["Rh", "2a", 0, 0, 0], ["Rh", "8g", 0.1291, 0.2471, 0.6239], ["Pd", "2c", 0, 0.5, 0.25]], "relaxed_in": "r²SCAN", "before_relaxation": {"source": "a calculated one from the Alexandria database", "space_group": "I-4", "cell": {"a": 9.069, "c": 8.969}, "sites": [["La", "8g", 0.0557, 0.3041, 0.9292], ["La", "8g", 0.0587, 0.1881, 0.3215], ["Rh", "2a", 0, 0, 0], ["Rh", "8g", 0.1286, 0.248, 0.6243], ["Pd", "2c", 0, 0.5, 0.25]]}}, "notes_on_the_results": {"notes": ["The relaxed crystal is itself among the listed phases, one from Alexandria.", "No lower state came from starting with parallel spins."]}, "run_times": {"relaxation_and_ground_state": ["The learned potential PET-MAD, first guess at the structure, which DFT may not use (14 atoms): 16 s on 4 vCPUs (AMD EPYC).", "r²SCAN single point, 2 runs (14 atoms): 14 s (96 k-points, light settings) and 15 s (3×3×3 k-mesh, spin-polarised) on 4 vCPUs (AMD EPYC).", "r²SCAN single point, 3 runs (14 atoms): from 13 s (96 k-points, spin-polarised, light settings) to 19 s (256 k-points) on 16 vCPUs (AMD EPYC), summing to 48 s.", "r²SCAN relaxation (14 atoms, 108 k-points, 5 steps): 26 s on 16 vCPUs (AMD EPYC).", "r²SCAN single point with band energies (14 atoms, 108 k-points, bands at 87 k-points): 30 s on 16 vCPUs (AMD EPYC).", "Together these used 31 vCPU-minutes."]}}